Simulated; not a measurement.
{"formula": "TlCr5Se8", "space_group": "C2/m", "property": "relaxed structure and ground state", "method": {"name": "PBE", "program": "dft", "in_general": "The crystal is relaxed with density functional theory in a plane-wave PAW code, using PBE, a GGA functional, with spin. DFT starts from a learned potential's guess (PET-MAD or PET-OMat) where that lies near the starting structure, and from the starting structure too where the guess goes far. A few collinear magnetic orders are tried wherever a moment survives, and the relaxation keeps the starting symmetry unless such an order lowers it. All this is at 0 K, for perfectly ordered crystals, without zero-point energy, spin–orbit coupling, a Hubbard U or long-range dispersion forces.", "caveats": ["Spin–orbit coupling, which is left out, may narrow or close this gap. In our tests on 202 insulators with thallium, pooled over methods from PBE and r²SCAN to hybrids and G₀W₀, it took 0.15 eV off the gap in the median, and up to 1.0."]}, "values": {"volume_Å3_per_atom": 21.26, "density_g_per_cm3": 6.11, "formation_energy_eV_per_atom": -0.538, "band_gap_eV": 0.22, "least_direct_gap_eV": 0.55, "magnetic_order": "antiferromagnetic", "net_spin_moment_μB_per_formula_unit": 0.0, "largest_atomic_spin_moment_μB": 2.71}, "structure": {"cell": {"a": 18.668, "b": 3.665, "c": 8.991, "beta": 104.57}, "sites": [["Tl", "2a", 0, 0, 0], ["Cr", "2d", 0, 0.5, 0.5], ["Cr", "4i", 0.1558, 0, 0.4881], ["Cr", "4i", 0.2053, 0, 0.8277], ["Se", "4i", 0.0711, 0, 0.6653], ["Se", "4i", 0.2601, 0, 0.3462], ["Se", "4i", 0.3293, 0, 0.0128], ["Se", "4i", 0.4134, 0, 0.6749]], "relaxed_in": "PBE", "starting_structure": "a measured one from the Crystallography Open Database", "before_relaxation": {"space_group": "C2/m", "cell": {"a": 18.699, "b": 3.594, "c": 8.942, "beta": 104.7}, "sites": [["Tl", "2a", 0, 0, 0], ["Cr", "2d", 0, 0.5, 0.5], ["Cr", "4i", 0.1571, 0, 0.4819], ["Cr", "4i", 0.2046, 0, 0.8336], ["Se", "4i", 0.0738, 0, 0.6613], ["Se", "4i", 0.2604, 0, 0.3425], ["Se", "4i", 0.3319, 0, 0.007], ["Se", "4i", 0.415, 0, 0.6789]]}}, "measured": ["Measured at an unlisted temperature: a = 18.699 Å, b = 3.594 Å, c = 8.942 Å and β = 104.70° (Klepp and Boller, Journal of Solid State Chemistry 48, 388, 1983; COD 1536714). The relaxed volume is 2.4% larger. In the measured cell, the relaxed fractional coordinates put every atom within 0.08 Å of its measured place."], "notes_on_the_results": {"notes": ["Relaxed TlCr₅Se₈: space group C2/m, 14 atoms in the primitive cell, 21.26 Å³ per atom, 6.11 g/cm³", "Neighbours: Tl has 10 Se (4 at 3.48, 2 at 3.58 and 4 at 3.70 Å) and 2 Tl at 3.67 Å. Cr1 has 6 Se at 2.52 Å [CrSe₆ octahedron, angles 87 to 93°]. Cr2 and Cr3 have 6 Se at 2.49 to 2.62 Å and 1 Cr at 2.96 Å [CrSe₆ octahedron, angles 82 to 95°]. Se1 has 4 Cr (1 at 2.51, 2 at 2.52 and 1 at 2.56 Å) and 1 Tl at 3.58 Å. Se2 has 5 Cr (1 at 2.58, 2 at 2.59 and 2 at 2.62 Å). Se3 and Se4 have 3 Cr at 2.49 to 2.52 Å and 2 Tl at 3.48 to 3.70 Å.", "Formation energy: −0.538 eV per atom, from hcp Tl (space group P6_3/mmc), antiferromagnetic bcc Cr (space group Im-3m) and trigonal Se (space group P3_121).", "Magnetism: antiferromagnetic, with no net moment. Spins are opposed in all of the Cr2–Cr3 pairs at 2.96 Å and in all of the Cr1–Cr2 pairs at 3.46 Å. The moments within atomic spheres, whose radii are about 0.4 of each atom's shortest bond and so grow with it, are Cr1 ±2.61, Cr2 ±2.62, Cr3 ±2.71, Se3 ±0.11 μB.", "This is the lowest state found from 41 collinear starts. On one structure close to the final one, rougher runs with fewer k-points give the states these energies in meV per Cr, by the share of pairs that are opposed: this order (all of Cr2–Cr3 at 2.96 Å, all of Cr1–Cr2 at 3.46 Å, none of Cr3–Cr3 at 3.63 Å and all of Cr2–Cr2 at 3.93 Å), −55; all of Cr2–Cr3 at 2.96 Å, all of Cr1–Cr2 at 3.46 Å, none of Cr3–Cr3 at 3.63 Å and none of Cr2–Cr2 at 3.93 Å, −52; all of Cr2–Cr3 at 2.96 Å, all of Cr1–Cr2 at 3.46 Å, all of Cr3–Cr3 at 3.63 Å and all of Cr2–Cr2 at 3.93 Å, −39; parallel, 0. With each relaxed and with the full k-points, this state lies 19.0 meV per Cr below parallel spins. The list leaves out further states, from −25 up.", "Band gap (PBE): 0.22 eV, indirect. The least direct gap is 0.55 eV. That is in the zone of the magnetic cell, which is twice as large as the crystal's primitive cell and folds its bands. Spin–orbit coupling, which is left out, may narrow or close this gap. In our tests on 202 insulators with thallium, pooled over methods from PBE and r²SCAN to hybrids and G₀W₀, it took 0.15 eV off the gap in the median, and up to 1.0."]}, "run_times": {"this_calculation": ["PBE single point, 2 runs (14 atoms): 12 s (120 k-points, light settings) and 16 s (40 k-points, spin-polarised) on 4 vCPUs (AMD EPYC).", "PBE single point, 47 runs (spin-polarised): from 6 s (14 atoms, 120 k-points, light settings) to 58 s (56 atoms, 36 k-points, light settings) on 16 vCPUs, summing to 12 min.", "PBE relaxation, 15 runs (spin-polarised): from 11 s (14 atoms, 144 k-points, 2 steps) to 83 s (14 atoms, 480 k-points, 2 steps) on 16 vCPUs (AMD EPYC), summing to 8.7 min.", "PBE single point with band energies, 2 runs (28 atoms, 240 k-points, spin-polarised): 69 s (bands at 99 k-points) and 1.8 min (bands at 35 k-points) on 16 vCPUs.", "Together these used 6.4 vCPU-hours."]}}